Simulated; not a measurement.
{"reaction": "Ge(CF3)Cl3 → GeCl3 + CF3", "what": "Loss of CF3 from trichloro(trifluoromethyl)germane as a radical, in the gas", "ligands": {"CF3": "trifluoromethyl"}, "about": "Each species is calculated as one uncharged molecule in vacuum, in its lowest form found, whatever its form in a real solid, liquid or vapour. Molecules are chosen to fill series, and some have never been made.", "series": ["Loss of CF3 from M(CF3)Cl3 as a radical, in the gas", "Loss of X from GeCl3X as a radical, in the gas", "Loss of CF3 from Ge(CF3)Z3 as a radical, in the gas"], "method": {"program": "The DFT code, in Gaussian basis sets, with all electrons and scalar relativity (X2C).", "structures": "Shapes, conformers and spins were searched with the learned potential OrbMol-v2. The lowest few of each spin were then relaxed in PBE0-D3(BJ), which also gave the harmonic vibrations. That used x2c-TZVPPall on C and H, and the energies' basis on other atoms.", "energies": "Single points on those structures, each with a search for lower electronic states, in x2c-TZVPPall (quadruple zeta from K on) with added diffuse functions, and with no counterpoise correction. Open shells are unrestricted, and so is a singlet where that lowers it. Each species has the spin that is lowest in ωB97M-V, which is the main method. ωB97M(2) is a double hybrid.", "CCSD(T)": "On restricted Hartree–Fock orbitals, in x2c-TZVPPall, plus MP2's change on going to x2c-QZVPPall with added diffuse functions. Hf to Hg instead have cc-pwCVTZ-PP and cc-pwCVQZ-PP, with core potentials. The valence is correlated, with any shells just under it, and the rest is frozen. It isn't extrapolated to a complete basis.", "thermal_terms": "An ideal gas at 1 bar, of rigid rotors with PBE0-D3(BJ)'s unscaled harmonic vibrations. The entropy of modes under about 100 cm⁻¹ is damped by Grimme's formula. Only one conformer counts, so entropies and free energies of floppy molecules are rough. All the methods share these terms, and the spin–orbit shift.", "charges_and_bond_orders": "Intrinsic charges and spin populations come from the DFT code's own form of intrinsic atomic orbitals, and bond orders are Wiberg–Mayer indices in similar orbitals.", "spin_orbit_coupling": "Only degenerate radicals' first-order lowering is counted, from their PBE0 orbitals, or for a free atom from the DFT code's built-in PBE atom."}, "check_against_measurements": "On 36 measured main-group bond enthalpies (nearly all to H, halogens or alkyls, and none of them to Ga or In), ωB97M-V is off by a mean of 10 kJ/mol (3.1%), and passes the marks that were set beforehand. Its changes between like molecules are 18% off, and 40 of the 40 clear ones have the right sign. The other methods' mean errors are PBE0-D3(BJ) 4.7% on 39, r²SCAN-D4 5.4% on 39, ωB97M(2) 3.3%, CCSD(T) 3.3% on 38. Cases that the two ωB97M functionals were probably fitted to don't count for those.", "check_of_the_search": "Of 139 random reactions that were searched again, with 2.5 times the effort and other random starts, 0 of 263 species and 2 of 32 saddles came out over 4 kJ/mol lower. The largest fall in a barrier was 41 kJ/mol (13%). The reaction enthalpies moved by a mean of 0.1 kJ/mol (0.04%). That leaves out 1 whose repeat hadn't ended.", "products_less_reactants": {"enthalpy_at_298_K_kJ_per_mol": {"ωB97M-V": 284.7, "PBE0-D3(BJ)": 264.4, "r²SCAN-D4": 256.3, "ωB97M(2)": 291.5, "CCSD(T)": 291.5}, "agreement": "The 5 values agree on its sign. They span 35 kJ/mol, or 12% of ωB97M-V's.", "its_parts_kJ_per_mol": {"ωB97M-V electronic energy": 290.8, "spin–orbit shift": 0.0, "PBE0-D3(BJ) zero-point energy": -6.5, "heating to 298 K": 0.4}, "PBE0-D3(BJ)_entropy_at_298_K_J_per_mol_K": 187, "ωB97M-V_Gibbs_energy_at_1_bar_kJ_per_mol": {"298 K": 229, "500 K": 189, "700 K": 150}, "D3(BJ)_dispersion's_part_of_PBE0's_value_kJ_per_mol": 8.9}, "the_broken_bond_in_PBE0-D3(BJ)": {"ligand": "CF3", "distances_Å": {"Ge–C": 2.008}, "bond_order": 0.74, "relaxed_force_constant_N_per_m": 229, "ligand's_intrinsic_charge_e": -0.19, "ligand's_Bader_charge_e": -0.36, "electronic_energy_to_part_the_unrelaxed_fragments_kJ_per_mol": 282, "their_relaxation_afterwards_kJ_per_mol": {"the rest": -3, "the ligand": -9}}, "ceilings_on_the_rate": {"method": "A rough ceiling, as no path was searched: the equilibrium constant, times the rate at which the two products would rejoin if every collision of hard spheres 5 Å across did so, and at most kT/h. A barrier to rejoining, a change of spin or the need to line up makes the real rate lower, perhaps by powers of ten. It's the forward rate alone, in the high-pressure limit, so a small molecule at a reactor's pressure can be far slower, and a surface far faster. The rates aren't checked against measurements, and an error of 10 kJ/mol changes one 8-fold at 300 °C. The methods share their entropies, whose error can be tenfold too, and isn't in the spread.", "200 °C": {"log10_of_the_rate_per_s": {"ωB97M-V": -11.7, "PBE0-D3(BJ)": -9.5, "r²SCAN-D4": -8.6, "ωB97M(2)": -12.5, "CCSD(T)": -12.5}, "spread_across_methods_in_powers_of_ten": 3.9, "in_ωB97M-V": {"set_by": "the products' parting", "ΔH_kJ_per_mol": 282, "log10_of_the_prefactor_of_exp(−ΔH/RT)_per_s": 19.4}}, "300 °C": {"log10_of_the_rate_per_s": {"ωB97M-V": -6.3, "PBE0-D3(BJ)": -4.4, "r²SCAN-D4": -3.7, "ωB97M(2)": -6.9, "CCSD(T)": -6.9}, "spread_across_methods_in_powers_of_ten": 3.2, "in_ωB97M-V": {"set_by": "the products' parting", "ΔH_kJ_per_mol": 281, "log10_of_the_prefactor_of_exp(−ΔH/RT)_per_s": 19.3}}, "400 °C": {"log10_of_the_rate_per_s": {"ωB97M-V": -2.4, "PBE0-D3(BJ)": -0.8, "r²SCAN-D4": -0.2, "ωB97M(2)": -3.0, "CCSD(T)": -3.0}, "spread_across_methods_in_powers_of_ten": 2.7, "in_ωB97M-V": {"set_by": "the products' parting", "ΔH_kJ_per_mol": 279, "log10_of_the_prefactor_of_exp(−ΔH/RT)_per_s": 19.2}}}, "species": [{"species": "Ge(CF3)Cl3", "name": "trichloro(trifluoromethyl)germane", "formula": "CCl3F3Ge", "spin": "singlet", "starts_relaxed": {"by the learned potential": 16, "by DFT, until clearly higher": 4}, "in_PBE0-D3(BJ)": {"bonds_to_the_centre": [{"ligand": "CF3", "count": 1, "distances_Å": {"Ge–C": 2.008}, "bond_order": 0.74, "relaxed_force_constant_N_per_m": 229, "ligand's_intrinsic_charge_e": -0.19}, {"ligand": "Cl", "count": 3, "distances_Å": {"Ge–Cl": 2.115}, "bond_order": 0.91, "relaxed_force_constant_N_per_m": 275, "ligand's_intrinsic_charge_e": -0.26}], "angles_degrees": {"C–Ge–Cl": [109], "Cl–Ge–Cl": [110]}, "centre's_charge_e": {"intrinsic": 0.97, "Bader": 1.87}, "dipole_moment_D": 0.28, "highest_filled_level_eV": -9.61, "orbital_gap_eV": 7.56, "zero_point_energy_kJ_per_mol": 48.5, "entropy_at_298_K_J_per_mol_K": 413, "strongest_harmonic_infrared_bands_[cm⁻¹,km/mol]": [[297, 12], [420, 42], [456, 165], [1173, 295], [1182, 375]], "atoms_Å": "Ge 0.000 0.000 0.000; F -2.165 -0.227 1.718; C -1.175 0.636 1.499; F -0.473 0.762 2.625; F -1.710 1.821 1.206; Cl 1.542 1.413 -0.310; Cl 0.830 -1.873 0.526; Cl -1.169 -0.192 -1.752"}}, {"species": "GeCl3", "name": "germanium trichloride", "formula": "Cl3Ge", "spin": "doublet", "⟨S²⟩_in_ωB97M-V": 0.754, "starts_relaxed": {"by the learned potential": 16, "by DFT, until clearly higher": 3}, "in_PBE0-D3(BJ)": {"bonds_to_the_centre": [{"ligand": "Cl", "count": 3, "distances_Å": {"Ge–Cl": 2.149}, "bond_order": 0.96, "relaxed_force_constant_N_per_m": 230, "ligand's_intrinsic_charge_e": -0.26}], "angles_degrees": {"Cl–Ge–Cl": [109]}, "centre's_charge_e": {"intrinsic": 0.78, "Bader": 1.49}, "centre's_intrinsic_spin_population": 0.59, "dipole_moment_D": 1.15, "highest_filled_level_eV": -7.64, "orbital_gap_eV": 2.95, "zero_point_energy_kJ_per_mol": 9.8, "entropy_at_298_K_J_per_mol_K": 336, "strongest_harmonic_infrared_bands_[cm⁻¹,km/mol]": [[128, 3], [162, 4], [379, 9], [418, 183]], "atoms_Å": "Ge 0.000 0.000 0.000; Cl 1.586 -1.138 -0.899; Cl 0.638 2.044 0.179; Cl -0.378 -0.783 1.965"}}, {"species": "CF3", "name": "trifluoromethyl radical", "formula": "CF3", "smiles": "F[C](F)F", "spin": "doublet", "⟨S²⟩_in_ωB97M-V": 0.752}], "run_times": ["search over shapes, conformers and spins, with the learned potential OrbMol-v2, 3 runs (4 to 8 atoms): 13 to 20 s each on 4 vCPUs (AMD EPYC).", "PBE0-D3(BJ) relaxations and vibrations, in the DFT code, 3 runs (4 to 8 atoms): 25 to 813 s each on 4 vCPUs (AMD EPYC).", "single points in four functionals, with PBE0's charges and bond orders, in the DFT code, 3 runs (4 to 8 atoms): 10 to 97 s each on 4 vCPUs (AMD EPYC).", "CCSD(T) in a triple-zeta basis, and MP2 in a quadruple-zeta one, in the DFT code (8 atoms): 107 s on 16 vCPUs (AMD EPYC).", "CCSD(T) in a triple-zeta basis, and MP2 in a quadruple-zeta one, in the DFT code (4 atoms): 48 s on 8 vCPUs (AMD EPYC).", "CCSD(T) in a triple-zeta basis, and MP2 in a quadruple-zeta one, in the DFT code (4 atoms): 17 s on 4 vCPUs (AMD EPYC).", "PBE0-D3(BJ) single points of the two unrelaxed fragments, in the DFT code (4 atoms): 7 s on 4 vCPUs (AMD EPYC)."]}